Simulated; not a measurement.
{"formula": "C4H8N2O5", "space_group": "P2_1/c", "property": "Bader charges", "method": {"name": "r²SCAN+rVV10, with Bader's analysis of the density", "program": "our DFT code", "known_error": "In our tests on over 100 crystals, our DFT code's and VASP's mean charges of an element differed by 0.01 e in the median, and by about 0.3 e at most, in perchlorates, where our DFT code's match a calculation with all the electrons."}, "notes": ["Sites are numbered by element in the order of the structure's list, and are given only where an element's atoms differ by 0.05 e or more.", "A Bader charge is not an oxidation state: in a salt it's usually smaller, and in an alloy it also counts how the atoms share the space.", "Our own script averages the atoms' charges, and gives any maximum of the density on a bond between two like atoms of a non-metal or metalloid to those atoms.", "The remaining notes are on the crystal's structure and ground state.", "In a crystal of molecules, the gap in r²SCAN+rVV10 was typically 35 to 45% narrower than by G₀W₀ in our tests."], "structure": {"cell": {"a": 5.839, "b": 12.581, "c": 10.28, "beta": 121.84}, "sites": [["C", "4e", 0.0544, 0.2044, 0.3303], ["C", "4e", 0.0927, 0.688, 0.3393], ["C", "4e", 0.131, 0.0144, 0.3713], ["C", "4e", 0.1386, 0.5749, 0.3921], ["H", "4e", 0.0247, 0.2265, 0.1188], ["H", "4e", 0.0425, 0.0812, 0.8188], ["H", "4e", 0.2849, 0.7301, 0.3935], ["H", "4e", 0.2738, 0.1302, 0.5394], ["H", "4e", 0.4117, 0.5786, 0.1608], ["H", "4e", 0.4128, 0.0613, 0.1597], ["H", "4e", 0.4508, 0.6389, 0.6851], ["H", "4e", 0.4654, 0.2496, 0.7297], ["O", "4e", 0.0844, 0.2082, 0.8903], ["O", "4e", 0.229, 0.5606, 0.9599], ["O", "4e", 0.2755, 0.5516, 0.5287], ["O", "4e", 0.4244, 0.1734, 0.7176], ["O", "4e", 0.4938, 0.886, 0.7599], ["N", "4e", 0.0196, 0.0024, 0.7843], ["N", "4e", 0.1635, 0.1171, 0.4211]], "relaxed_in": "r²SCAN+rVV10", "starting_structure": "a measured one from the Crystallography Open Database"}, "values": {"mean_charges_e": {"C": 1.26, "H": 0.49, "O": -1.25, "N": -1.36}, "charges_of_unlike_sites_e": {"C1": 1.53, "C2": -0.03, "C3": 2.01, "C4": 1.53, "H1": 0.16, "H2": 0.55, "H3": 0.13, "H4": 0.56, "H5": 0.63, "H6": 0.63, "H7": 0.63, "H8": 0.64}, "mean_basin_volumes_Å3": {"C": 5.7, "H": 2.8, "O": 17.7, "N": 13.3}}, "ground_state": {"method": "r²SCAN+rVV10", "program": "our DFT code", "energy_above_hull_meV_per_atom": 88, "magnetic_order": "none"}, "notes_on_the_results": {"notes": ["The remaining notes are on the crystal's structure and ground state.", "Its volume ends 7% smaller than in the measured structure from which it began. The calculation leaves out thermal and zero-point expansion."]}, "run_times": {"this_property": ["Our DFT code, r²SCAN+rVV10 single point with Bader charges (76 atoms, 60 k-points): 49 s on 16 vCPUs (Intel Xeon)."]}}